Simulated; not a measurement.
{"formula": "C14H20Co3N22O10", "space_group": "P-1", "property": "refractive index and optical absorption", "method": {"name": "r²SCAN+rVV10 by independent particles, moved to HSE06's gap, without excitons, local fields, phonons or spin–orbit coupling", "program": "dft", "known_error": "We have no test on magnets, and in our tests on 54 other crystals with direct gaps over 1.2 eV, it missed the refractive index measured below the gap by 3% on average."}, "notes": ["The onsets share the error of HSE06's gap. In our tests on 44 magnetic insulators of 3d metals, HSE06 missed the measured gap, mostly an edge of absorption, by 0.7 eV on average, and was usually too wide.", "Coordinates of k are in the reciprocal axes of the conventional cell.", "The remaining notes are on the crystal's structure and ground state.", "r²SCAN makes azides too stable beside N₂. So an azide can seem stable though the real one would release energy by giving off N₂.", "Without a U, the gap in r²SCAN+rVV10 of a compound with moments on an open d shell can be several times too narrow.", "r²SCAN+rVV10 can choose the wrong magnetic order, or give one to a crystal that really has none."], "caution": "Some of these results are doubtful; see the notes after them.", "structure": {"cell": {"a": 8.593, "b": 8.887, "c": 11.675, "alpha": 103.5, "beta": 99.23, "gamma": 116.98}, "sites": [["Co", "1a", 0, 0, 0], ["Co", "2i", 0.1167, 0.8846, 0.2449], ["C", "2i", 0.0474, 0.8763, 0.7516], ["C", "2i", 0.0615, 0.7243, 0.6695], ["C", "2i", 0.1224, 0.8127, 0.4854], ["C", "2i", 0.2354, 0.4893, 0.9415], ["C", "2i", 0.4218, 0.8124, 0.221], ["C", "2i", 0.4306, 0.2697, 0.4288], ["C", "2i", 0.4938, 0.7166, 0.1373], ["O", "2i", -0.0025, 0.0332, 0.2985], ["O", "2i", 0.0829, 0.8919, 0.8635], ["O", "2i", 0.2513, 0.7429, 0.1984], ["O", "2i", 0.3562, 0.08, 0.3957], ["O", "2i", 0.4548, 0.0431, 0.6962], ["N", "2i", 0.0208, 0.7074, 0.5404], ["N", "2i", 0.0247, 0.7525, 0.3684], ["N", "2i", 0.119, 0.3145, 0.9056], ["N", "2i", 0.14, 0.3902, 0.6465], ["N", "2i", 0.1435, 0.4184, 0.5433], ["N", "2i", 0.1648, 0.2621, -0.0012], ["N", "2i", 0.2101, 0.0248, 0.1294], ["N", "2i", 0.303, 0.3957, 0.0886], ["N", "2i", 0.3503, 0.5394, 0.0532], ["N", "2i", 0.3637, 0.0926, 0.1227], ["N", "2i", 0.4897, 0.842, 0.8842], ["H", "2i", 0.0367, 0.4028, 0.324], ["H", "2i", 0.1996, 0.7487, 0.7032], ["H", "2i", 0.2437, 0.5779, 0.8904], ["H", "2i", 0.2585, 0.9279, 0.5306], ["H", "2i", 0.3258, 0.2981, 0.4499], ["H", "2i", 0.4027, 0.2971, 0.8063], ["H", "2i", 0.4464, 0.048, 0.3706], ["H", "2i", 0.4488, 0.6586, 0.4892], ["H", "2i", 0.4442, 0.2009, 0.9169], ["H", "2i", 0.47, 0.3167, 0.3537]], "relaxed_in": "r²SCAN+rVV10", "starting_structure": "a measured one from the Crystallography Open Database"}, "values": {"refractive_index_at_long_wavelengths": 1.63, "electronic_permittivity": 2.66, "refractive_index_at_589_nm": 1.65, "refractive_index_at_589_nm_by_polarisation": {"at 28° from b": 1.55, "at 14° from c": 1.65, "at 43° from a": 1.75}, "birefringence_at_long_wavelengths": 0.191, "birefringence_at_589_nm": 0.204, "abbe_number": 41, "onset_of_direct_absorption_at_1_per_μm_eV": 4.14, "onset_above_band_gap_eV": 0.37, "onset_of_direct_absorption_at_10_per_μm_eV": 5.06, "direct_absorption_at_589_nm_per_μm": 0, "efficiency_of_an_ideal_solar_cell_0.5_μm_thick_by_direct_absorption_percent": 0.0}, "ground_state": {"method": "r²SCAN+rVV10", "program": "dft", "energy_above_hull_meV_per_atom": 296, "magnetic_order": "ferromagnetic", "kind_of_order_is_decided_in_this_method": false}, "notes_on_the_results": {"notes": ["Every transition is moved up by 2.45 eV, which makes the least direct gap 3.94 eV, as in HSE06. The band gap in HSE06 is 3.77 eV, and without a phonon or the flip of a spin nothing is absorbed between the two.", "The transition across r²SCAN+rVV10's least direct gap, at the zone-boundary point k = (0.5, 0, −0.5), is forbidden or nearly so: its Kane energy 2|p|²/m is under 0.01 eV. The first transition at that point whose mean Kane energy is 1 eV or more lies 2.82 eV higher.", "Some polarisation reaches 1 per μm at 3.99 eV, but from 4.43 to 4.83 eV none does, and only at 5.41 eV do they all. The first polarisation lies at 58° from a and the last at 43° from b, 61° apart. In between, the strongest absorption falls back to 0.00 per μm, at 4.62 eV.", "Up to 11 eV, the mean ε₂, smoothed by 0.1 eV, has 5 peaks, of which the lowest in energy and the most prominent are 0.15 at 4.2 eV, 1.6 at 7.1 eV, 2.9 at 8.8 eV and 3.4 at 9.7 eV.", "The shift exceeds the gap that it corrects, so the strength of the absorption near the edge is uncertain. Where that absorption is strong, the index is uncertain too, even at long wavelengths. In a magnet one shift for all transitions is crude, and those within an ion's own shell, which colour many such crystals, are missing. Local fields would lower the index and the absorption most for light polarised perpendicular to its layers. In our tests on four layered semiconductors, that index less the one within the layers was 0.2 to 0.6 too high, so a large birefringence may be half the real one, and a small one many times too small or of the wrong sign.", "A weaker band lies below the main absorption, and the onset at 1 per μm may be either's.", "The remaining notes are on the crystal's structure and ground state.", "The magnetic order is undecided, since the lowest states are too close to rank with confidence."]}, "run_times": {"this_property": ["HSE06 single point with band energies (69 atoms, 12 k-points, bands at 6 k-points, spin-polarised): 2.1 min on 32 vCPUs (AMD EPYC).", "r²SCAN+rVV10 single point with independent-particle optics (69 atoms, 64 k-points, 341 bands, k·p interpolation between the k-points, spin-polarised): 5.4 min on 16 vCPUs (AMD EPYC).", "r²SCAN+rVV10 single point with independent-particle optics (69 atoms, 64 k-points, 1 k-point for the optics, 98 empty bands, spin-polarised): 7.1 min on 16 vCPUs (AMD EPYC).", "Together these used 4.5 vCPU-hours."]}}